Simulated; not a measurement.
{"formula": "CdO", "space_group": "Fm-3m", "property": "sound speeds, the Debye temperature, and rough estimates of the thermal conductivity", "method": {"name": "Christoffel's equation for sound, starting from the crystal as relaxed in PBEsol", "program": "dft", "run_in": "PBEsol", "by_quantity": ["Debye temperature, longitudinal speed of sound, transverse speed of sound: PBEsol, from the elastic constants"], "in_general": "The elastic constants, from strained cells in the ground state's own method, give the speeds and the Debye temperature. Cahill's model gives the conductivity of a glass, and Slack's formula a rough one for the crystal, with no scattering calculated and the anharmonicity guessed from Poisson's ratio. In our test on 51 measured crystals, with r²SCAN's elastic constants, Slack's was typically off by a factor of 2.6, either way. The ground state's own program gives the stresses. Our own scripts fit the elastic constants to them, and apply the published formulas."}, "values": {"longitudinal_sound_speed_of_a_polycrystal_in_km/s": 5.05, "shear_sound_speed_of_a_polycrystal_in_km/s": 2.43, "Debye_mean_of_the_sound_speeds_in_km/s": 2.73, "highest_sound_speed_in_any_direction_in_km/s": 5.09, "lowest_sound_speed_in_any_direction_in_km/s": 2.39, "acoustic_impedance_of_a_polycrystal_in_MRayl": 41.7, "Debye_temperature_from_the_elastic_constants_in_K": 346, "least_lattice_thermal_conductivity_at_300_K_by_Cahill's_model_in_W/(m_K)": 0.9, "lattice_thermal_conductivity_at_300_K_by_Slack's_formula_in_W/(m_K)": null}, "structure": {"cell": {"a": 4.69}, "sites": [["Cd", "4a", 0, 0, 0], ["O", "4b", 0.5, 0.5, 0.5]], "relaxed_in": "PBEsol", "starting_structure": "a measured one from the Crystallography Open Database"}, "notes_on_the_results": {"notes": ["Sound, from the elastic constants by the DFT code's PBEsol: in a polycrystal 5.05 km/s lengthwise and 2.43 in shear, from a bulk modulus of 146 GPa, a shear modulus of 48.7 GPa and a density of 8.27 g/cm³. Its acoustic impedance is 41.7 MRayl.", "The three waves' speeds in km/s are 5.09, 2.39 and 2.39 along a. Over all directions they range from 2.39 to 5.09.", "Debye temperature: 346 K, from a mean speed of 2.73 km/s, which is over the single crystal's directions and weights the slowest waves most.", "Cahill's model gives 0.90 W/(m K) at 300 K for the conductivity that its lattice would have as a glass, which is roughly the least that it could have.", "In PBEsol it is a metal, whose electrons carry and scatter heat, so Slack's estimate is left out."]}, "run_times": {"this_calculation": ["PBEsol relaxation in a fixed cell for the elastic constants, 2 runs (2 atoms, 25×25×25 k-mesh, 1 step): 3 to 11 s each on 16 vCPUs (Intel Xeon)."]}}